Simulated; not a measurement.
{"formula": "MgZn4Ga2", "space_group": "P-1", "property": "orbital make-up of the electronic states", "method": {"name": "r²SCAN, with Löwdin's projections of the states", "program": "our DFT code", "known_error": "In our tests on 61 crystals, our DFT code and VASP agreed within 0.05 eV on a centre and 1 point on a share nine times in ten, but another choice of orbitals often changes a share by 10 to 60% of itself, and typically moves a centre by 0.1 eV, or by 0.3 for an early metal's d and 0.7 for a metal's p."}, "notes": ["Our DFT code projects the states on free atoms' orbitals, made orthogonal by Löwdin's method, and our own script averages over energy, so counts and shares are approximate.", "A shell's centre is the mean energy of the middle 80% of its filled states, over all its element's atoms, and its marks are the means around their 10% and 90% points. Its count includes its share of the bonds, so a formally empty shell has one too.", "In our tests against measurement (in arXiv:1505.05245 and arXiv:2007.11150), r²SCAN put the d states of Zn and Cd 1.6 to 3.2 eV too high.", "Energies are from the Fermi level, and states are counted down to −17 eV. A shell may have gaps between its marks, so its centre is a mean and needn't be a level. Weight in a distant band can pull a mark far out, and the centre too.", "Densities of states are of both spins, and are converged to about 5%, except beside narrow peaks and in dips. Those at the Fermi level are averaged over about 0.1 eV, so beside a steep edge they take in its tail."], "caution": "Some of these results are doubtful; see the notes after them.", "values": {"filled_shells": {"Zn 3d": {"electrons_per_atom": 10.0, "centre_eV": -7.87, "lower_mark_eV": -8.5, "upper_mark_eV": -7.4}, "Ga 4s": {"electrons_per_atom": 1.6, "centre_eV": -6.3, "lower_mark_eV": -9.5, "upper_mark_eV": -2.0}, "Ga 4p": {"electrons_per_atom": 3.1, "centre_eV": -3.28, "lower_mark_eV": -7.8, "upper_mark_eV": -0.7}}, "states_at_the_fermi_level_per_eV_per_atom": 0.24, "mean_states_per_eV_per_atom_in_ranges_from_the_fermi_level": {"−1.5 to 0 eV": 0.3, "−0.3 to 0 eV": 0.24, "0 to 0.3 eV": 0.24, "0 to 1.5 eV": 0.28}, "shares_at_the_fermi_level_percent": {"Ga 4p": 45, "Ga 4s": 8, "Zn 3d": 2, "the rest": 45}, "states_at_the_fermi_level_per_eV_per_atom_of_its_element": {"Zn 3d": 0.008, "Ga 4s": 0.068, "Ga 4p": 0.38}}, "structure": {"cell": {"a": 3.871, "b": 4.564, "c": 7.132, "alpha": 90.21, "beta": 90.93, "gamma": 65.82}, "sites": [["Mg", "1a", 0, 0, 0], ["Zn", "2i", 0.1415, 0.7136, 0.4378], ["Zn", "2i", 0.4264, 0.1367, 0.3129], ["Ga", "2i", 0.295, 0.4363, 0.816]], "relaxed_in": "r²SCAN", "starting_structure": "a calculated one from the Alexandria database"}, "ground_state": {"method": "r²SCAN", "program": "our DFT code", "energy_above_hull_meV_per_atom": 73, "magnetic_order": "none"}, "notes_on_the_results": {"notes": ["Within 1.5 eV of the Fermi level the density of states, per eV and atom and averaged over about 0.1 eV, is highest (0.35) at the upper end of that range. Within 1.5 eV of the Fermi level it is lowest (0.24) at −0.05 eV.", "The rest of the states lies in shells that aren't named, such as most elements' outer s, or in no orbital, as between the atoms. At the Fermi level it is so large that the named shells are a poor description. Most metals' empty p shells aren't projected on, so their neighbours' counts and shares take in part of that weight."]}, "run_times": {"this_property": ["Our DFT code, r²SCAN single point with density of states (7 atoms, 450 k-points, 2,736-point k-mesh for the density of states): 42 s on 16 vCPUs (AMD EPYC)."]}}